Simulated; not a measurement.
{"formula": "YSi2", "space_group": "P6/mmm", "property": "thermal expansion", "method": {"name": "the quasi-harmonic approximation to first order (Grüneisen's relation), by finite displacements in r²SCAN", "program": "The DFT code for the forces and stresses, with our own scripts for the phonons and their sums", "known_error": "In our test of r²SCAN on 24 metals, mostly elements, the mean coefficient near 300 K was typically 10% from the measured one, and nine in ten were within 27%, while along an axis r²SCAN and PBEsol differed by up to 7 × 10⁻⁶/K in seven metals, and by 17 in a layered one."}, "notes": ["The phonons are frozen waves at 2 special wavevectors, in supercells of up to 12 atoms, with the crystal pulled and pushed by up to 0.8%.", "The modes and the stiffness are kept as at 0 K, so above 300 K a real crystal's coefficient usually rises further than these do.", "The full quasi-harmonic approximation, which lets the crystal soften as it swells, is no surer than the first order. Here the full approximation takes each frequency as a straight line in the strain. In our test on seven cubic crystals, a fifth to a third of its rise over the first-order value came from that simplification.", "In our test, a finer set of wavevectors typically moved the Grüneisen parameter of a group of modes by under 0.1, but by up to 0.4, and its mean frequency by up to 6%.", "The listed modes are at the volume of 0 K, and their Grüneisen parameters are for pressure from all sides. A single mode's is less sure than a group's, above all at a low frequency.", "In a metal the axes are much less sure than their mean.", "Left out are defects, melting and other changes of phase, and any anharmonicity beyond the modes' shift with strain.", "A mean coefficient is over the directions, and at one temperature unless a range is named. The bulk moduli are Reuss's bound. Those at 0 and 300 K are the static lattice's at those temperatures' volumes, so they have only the softening that comes from swelling. The modes are grouped by frequency, and their Grüneisen parameters are weighted by heat capacity. Those, the thermal pressures and any compliances are at the volume of 0 K with zero-point motion, and the mean coefficient is the thermal pressure over three times the modulus there.", "Wavevectors q are in the reciprocal axes of the conventional cell.", "The remaining notes are on the crystal's structure and ground state.", "A real form can lie above another if it is made at high pressure or temperature. DFT can also misrank two forms, as r²SCAN puts rutile above anatase, and hcp Co above bcc."], "caution": "Some of these results are doubtful; see the notes after them.", "values": {"mean_linear_expansion_at_300_K_1e-6_per_K": 22, "expansion_by_axis_at_300_K_1e-6_per_K": {"a": 21, "b": 21, "c": 24}, "thermal_pressure_by_axis_at_300_K_MPa_per_K": {"a": 6.0, "b": 6.0, "c": 5.5}, "compliances_at_0_K_per_TPa": {"S11 + S12": 5.24, "S13": -1.88, "S33": 8.52}, "mean_linear_expansion_by_temperature_1e-6_per_K": {"100 K": 16.0, "200 K": 21, "300 K": 22, "400 K": 23, "500 K": 23, "700 K": 23, "1000 K": null, "1300 K": null}, "mean_linear_expansion_from_300_to_1000_K_1e-6_per_K": null, "fully_quasi_harmonic_expansion_at_300_K_1e-6_per_K": 30, "electrons_part_of_expansion_1e-6_per_K": 0.1, "mean_gruneisen_parameter_at_300_K": 2.9, "mean_frequency_by_third_of_the_modes_cm-1": {"lowest": 90, "middle": 171, "highest": 335}, "gruneisen_parameter_by_third_of_the_modes": {"lowest": 4.6, "middle": 2.1, "highest": 1.9}, "part_of_mean_expansion_by_third_of_the_modes_1e-6_per_K": {"lowest": 12.3, "middle": 5.4, "highest": 4.3}, "thermal_pressure_at_300_K_MPa_per_K": 5.8, "zero_point_swelling_percent_of_volume": 0.79, "volume_at_300_K_Å3_per_atom": 19.53, "density_at_300_K_g_per_cm3": 4.11, "static_bulk_modulus_GPa": 90, "bulk_modulus_at_0_K_GPa": 87, "bulk_modulus_at_300_K_GPa": 82, "heat_capacity_at_constant_pressure_at_300_K_J_per_K_mol_atoms": 24.4, "specific_heat_at_300_K_J_per_g_K": 0.506, "electrons_part_of_heat_capacity_J_per_K_mol_atoms": 0.4, "calculated_wavevectors": [{"at": "q = (1/4, 0, 1/4)", "percent_of_zone": 50.0, "modes_as_cm-1_and_gruneisen_parameter": [[59, 5.8], [83, 1.9], [117, 2.8], [140, 3.1], [166, 1.4], [190, 2.63], [229, 1.61], [373, 2.04], [387, 2.07]]}, {"at": "q = (1/4, 1/4, 1/4)", "percent_of_zone": 50.0, "modes_as_cm-1_and_gruneisen_parameter": [[57, 12.0], [106, 1.8], [120, 3.2], [133, 2.4], [190, 1.33], [211, 1.56], [276, 1.95], [343, 1.98], [401, 1.96]]}]}, "measured": ["Measured: density 4.265 g/cm³ (hexagonal, X-ray).", "Measured on YSi2 (phase not stated): linear thermal expansion coefficient 7.8 10⁻⁶/K.", "Measured: volume 17.71 Å³/atom (diffraction)."], "structure": {"cell": {"a": 4.066, "c": 4.002}, "sites": [["Y", "1a", 0, 0, 0], ["Si", "2d", "1/3", "2/3", 0.5]], "relaxed_in": "r²SCAN", "starting_structure": "a calculated one from the Materials Project"}, "ground_state": {"method": "r²SCAN", "program": "dft", "energy_above_hull_meV_per_atom": 96, "magnetic_order": "none"}, "notes_on_the_results": {"notes": ["The wavevectors were chosen by the learned potentials PET-OMAD and PET-MAD, which give 8.2 and 18.7 × 10⁻⁶/K for the mean coefficient, on structures that the potentials relaxed and DFT didn't. To judge by them, this set may miss the mean coefficient by 0.3 × 10⁻⁶/K, and an axis by 1.3.", "By 1000 K its length along an axis has changed by over 1.7%, beyond which this first-order theory isn't trusted. At face value, and if the crystal stays solid, its mean coefficients in 10⁻⁶/K are 23.7 at 1000 K, 23.9 at 1300 K and an average of 23.2 from 300 to 1000 K, none of which is counted as a result.", "No mode at these wavevectors has a negative Grüneisen parameter.", "In DFT the crystal has no imaginary mode at the wavevectors that were calculated for these numbers, near the volume that zero-point motion gives it. The electrons are smeared by 0.25 eV, which can hide an instability that comes from states near the Fermi level. The crystal is stable throughout the zone in the learned potentials PET-OMAD and PET-MAD, on structures that the potentials relaxed and DFT didn't.", "Its harmonic spectrum, by frozen waves, leaves it unsettled whether any mode is imaginary. The lowest came out at 17i cm⁻¹ at q = (1/8, 1/8, 0).", "The remaining notes are on the crystal's structure and ground state.", "Another structure of this formula, one from the Materials Project in space group I4_1/amd, lies 17 meV per atom below the crystal."]}, "run_times": {"this_property": ["The learned potential PET-OMAD, relaxation, and quasi-harmonic phonons in supercells (3-atom unit cell): 36 s on 4 vCPUs (Intel Xeon).", "The learned potential PET-MAD, relaxation, and quasi-harmonic phonons in supercells (3-atom unit cell): 42 s on 4 vCPUs (Intel Xeon).", "The learned potential PET-OMat, relaxation, and quasi-harmonic phonons in supercells (3-atom unit cell): 34 s on 4 vCPUs (Intel Xeon).", "r²SCAN single point, 10 runs (3 atoms, 14×14×14 k-mesh): from 8 s (536 eV cutoff) to 11 s on 4 vCPUs (AMD EPYC), summing to 91 s.", "r²SCAN single point, 24 runs (12 atoms, 128 k-points): 8 to 27 s each on 16 vCPUs, summing to 5.1 min.", "Together these used 95 vCPU-minutes."]}}